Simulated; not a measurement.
{"formula": "AgMgSn2Se4", "space_group": "P2/m", "property": "Bader charges", "method": {"name": "r²SCAN, with Bader's analysis of the density", "program": "our DFT code", "known_error": "In our tests on over 100 crystals, our DFT code's and VASP's mean charges of an element differed by 0.01 e in the median, and by about 0.3 e at most, in perchlorates, where our DFT code's match a calculation with all the electrons."}, "notes": ["Sites are numbered by element in the order of the structure's list, and are given only where an element's atoms differ by 0.05 e or more.", "A Bader charge is not an oxidation state: in a salt it's usually smaller, and in an alloy it also counts how the atoms share the space.", "Our own script averages the atoms' charges, and gives any maximum of the density on a bond between two like atoms of a non-metal or metalloid to those atoms.", "Electrons between the atoms, as in an electride, count as an atom's unless the density has a maximum there.", "The values leave out spin–orbit coupling."], "structure": {"cell": {"a": 6.964, "b": 4.047, "c": 7.099, "beta": 109.31}, "sites": [["Ag", "1a", 0, 0, 0], ["Mg", "1f", 0, 0.5, 0.5], ["Sn", "1e", 0.5, 0.5, 0], ["Sn", "1g", 0.5, 0, 0.5], ["Se", "2m", 0.2308, 0, 0.7326], ["Se", "2n", 0.2365, 0.5, 0.2567]], "relaxed_in": "r²SCAN", "starting_structure": "a calculated one from the Alexandria database"}, "values": {"mean_charges_e": {"Ag": 0.39, "Mg": 1.66, "Sn": 1.03, "Se": -1.03}, "charges_of_unlike_sites_e": {"Se1": -1.12, "Se2": -0.93}, "mean_basin_volumes_Å3": {"Ag": 19.7, "Mg": 6.4, "Sn": 21.6, "Se": 29.9}}, "ground_state": {"method": "r²SCAN", "program": "our DFT code", "energy_above_hull_meV_per_atom": 48, "magnetic_order": "none"}, "run_times": {"this_property": ["Our DFT code, r²SCAN single point with Bader charges (8 atoms, 432 k-points): 16 s on 16 vCPUs (AMD EPYC)."]}}